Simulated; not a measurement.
{"material": "amorphous SiO₂/largely crystalline HfO₂ with an oxide layer of 75% Ge and 25% Ti", "family": "dipole layers between amorphous silica and largely crystalline hafnia", "design": {"dopant": "Ge", "codopant": "Ti", "share": 25}, "added_cations_1e14_per_cm2": {"Ge": 5.44, "Ti": 1.81}, "method": "Learned potentials made this structure. NEP89 quenched the two films, and PET-MAD relaxed them, and then, with every mass set to 25 u, melted the middle of the stack at 5000 K, held it at 3200 K for 4.5 ps, cooled it to 1400 K in 9 ps and then to 100 K, and relaxed it. r²SCAN at 500 eV (PAW, Γ point, dipole correction) then relaxed it for up to 12 steps, towards 0.12 eV/Å. Atoms tagged 0 stayed where the potentials put them, and those tagged 2 moved as one body. The undoped stacks' and crystalline oxides' values were calculated beforehand in the DFT code, with the same PAW files. A threshold shift is the vacuum step of a blank, which is the same stack with a layer of HfO₂, less this stack's.", "check_against_measurements": "This method missed its check: for six elements, differences between mean shifts were 0.32 V off, where 0.25 was allowed and predicting no change gives 0.44. That supports a large change's direction, and not its size. The other quantities are unchecked. No measured shift was compared for Ge. Measured with Ti alone, in other stacks: about +0.25 V for 1 nm of its oxide (Maeng et al., Applied Physics Letters 96, 082905, 2010).", "limits": "There is no silicon channel, gate metal or fixed charge, and the layer was put at the interface by hand. The potentials have no explicit long-range electrostatics. PET-MAD's energies favour large dipoles more than r²SCAN's do, so it probably exaggerates differences between layers. The slab's free faces can set its gap. The melt's height is fixed by an assumed volume for each oxide, which the added thickness mostly repeats.", "note": "This is one small glass. Its step scatters from glass to glass by 0.6 to 1.2 V, depending on the layer, so only the mean of many is a prediction. A state's shares are as the DFT code divides it among the atoms, and another division would give other shares.", "zero_of_the_shifts": "The blank only adds HfO₂ to HfO₂, which should shift nothing, yet its vacuum step lies 0.26 ± 0.05 V from that of the stack with no layer, for an unknown cause. So the zero of these shifts is unsure by about that much, and those from the blank were mostly more negative than the measured ones. This layer's mean shift is negative from the blank and positive from the stack with no layer, so the calculation doesn't show which way it moves a threshold.", "threshold_shift_of_all_cells_V": {"mean": -0.03, "standard_error": 0.064, "cells": 124, "mean_from_the_stack_with_no_layer": 0.237}, "r2SCAN": {"vacuum_step_hafnia_less_silica_eV": -1.882, "slab_gap_eV": 3.87, "highest_filled_state_shares": {"O": 0.95, "Si": 0.02, "Hf": 0.02, "Ge": 0.0, "Ti": 0.01}, "lowest_empty_state_shares": {"O": 0.2, "Si": 0.0, "Hf": 0.04, "Ge": 0.03, "Ti": 0.73}, "threshold_shift_V": -0.117, "largest_force_left_eV_per_angstrom": 0.099, "dopants": {"Ge": {"effective_coordination_number": 4.03, "oxygen_bond_angstrom": 1.759, "share_of_its_oxygens_on_Si": 0.18, "share_of_its_oxygens_on_Hf": 0.59}, "Ti": {"effective_coordination_number": 3.92, "oxygen_bond_angstrom": 1.851, "share_of_its_oxygens_on_Si": 0.22, "share_of_its_oxygens_on_Hf": 0.56}}, "Si_O_Si_bridges": 43, "oxygens_on_one_Si": 10, "O_O_bonds": 0}, "HSE06_on_that_structure": {"vacuum_step_hafnia_less_silica_eV": -1.984, "slab_gap_eV": 5.271}, "structure_from_the_learned_potentials": {"cell_angstrom": [10.5, 10.5, 29.0], "elements": "O O O O Si O O Si O O O Si O O Si O O Si O O O O O O O O O O Si O Si O Si O O Si O Si O O O O Si O Si O O Si O O Si Si Si O O Si O O O O O Si Si O Si Si O Si Si Si O O O O O O O O O O O Hf Hf O Hf Hf O O O O O O O O O O O O O Hf O Hf O Hf O O O Hf O O O O Hf O O O O O Hf O Hf O Hf Hf Hf Hf Hf Hf Hf Hf O O O Hf Hf O O Hf O O O Hf O Hf O Ge Ge O O O O Ti O O O Ge O O O O O Ge Ge O Ti O O Ge", "tags": "101111010100111100110011010010011000100010010101010101110000000101001001112111112221212111222121222222121211122211112212112111112122122222221112111111111111111111111111", "positions_angstrom": [[1.333, 1.787, 10.107], [8.316, 8.392, 5.483], [5.37, 3.152, 11.542], [5.027, 1.938, 15.124], [1.23, 1.604, 11.75], [8.902, 4.655, 12.264], [6.318, 6.711, 5.304], [6.39, 1.852, 11.632], [1.421, 1.264, 5.558], [6.104, 0.928, 10.328], [6.534, 1.057, 5.983], [5.37, 5.598, 5.996], [3.802, 10.141, 10.101], [4.396, 4.932, 9.476], [0.651, 6.611, 14.98], [10.481, 2.552, 12.171], [9.181, 1.003, 5.624], [1.27, 0.757, 8.855], [8.474, 9.826, 12.532], [7.923, 2.335, 11.565], [0.269, 9.429, 5.759], [5.67, 9.144, 5.791], [8.366, 7.363, 12.273], [3.513, 7.496, 9.173], [2.613, 5.385, 7.599], [6.581, 5.802, 11.64], [7.86, 4.992, 8.161], [8.038, 2.604, 7.341], [4.182, 3.656, 10.486], [3.978, 0.631, 5.759], [2.709, 4.539, 6.215], [8.926, 6.121, 10.118], [3.816, 8.544, 10.397], [3.137, 3.019, 6.512], [5.168, 0.045, 8.057], [8.206, 8.943, 8.383], [10.415, 8.317, 11.261], [0.126, 0.5, 6.142], [1.202, 4.577, 5.623], [2.591, 0.856, 7.928], [2.944, 4.238, 11.4], [9.595, 8.329, 7.805], [6.825, 8.054, 6.066], [5.269, 8.261, 11.058], [2.78, 1.459, 6.427], [4.069, 2.29, 9.543], [8.992, 4.563, 5.821], [8.208, 5.931, 11.572], [10.44, 6.802, 5.831], [6.257, 0.939, 12.97], [10.389, 5.257, 6.304], [1.174, 9.26, 11.042], [3.793, 6.082, 8.44], [10.196, 7.959, 14.906], [9.509, 3.626, 9.909], [8.868, 8.693, 11.473], [3.939, 5.173, 5.327], [8.042, 10.459, 7.818], [7.034, 8.044, 7.695], [0.086, 0.824, 7.754], [4.993, 6.322, 7.397], [9.786, 8.22, 6.189], [7.77, 4.099, 6.811], [8.191, 8.938, 10.002], [9.235, 4.966, 9.03], [4.749, 0.785, 9.45], [6.305, 4.276, 6.153], [5.329, 0.082, 6.434], [9.218, 3.264, 11.475], [7.97, 1.132, 6.706], [10.423, 5.112, 7.938], [1.166, 9.773, 9.502], [0.545, 3.96, 17.638], [6.291, 4.685, 18.028], [5.569, 7.055, 23.641], [9.623, 7.176, 20.048], [6.677, 6.803, 19.66], [7.472, 1.541, 19.566], [9.7, 8.818, 17.778], [3.311, 4.378, 14.208], [8.332, 1.803, 21.879], [1.612, 8.8, 23.268], [4.198, 0.052, 22.168], [1.429, 6.719, 16.396], [9.445, 3.554, 22.168], [5.156, 5.367, 19.475], [5.61, 5.298, 21.685], [0.929, 0.032, 12.004], [9.432, 5.728, 18.028], [8.453, 10.106, 15.668], [8.011, 7.05, 23.694], [2.759, 0.051, 23.692], [3.082, 5.302, 21.88], [0.792, 10.376, 16.028], [0.318, 7.053, 23.64], [1.703, 3.605, 19.681], [5.569, 3.551, 23.643], [0.361, 8.8, 21.683], [2.759, 3.551, 23.696], [1.611, 5.301, 23.268], [8.01, 0.051, 23.692], [6.864, 8.8, 23.269], [6.294, 0.739, 17.607], [1.612, 1.799, 23.268], [9.596, 3.632, 20.073], [0.36, 5.302, 21.682], [3.457, 10.48, 16.348], [5.502, 8.633, 19.551], [4.169, 7.116, 20.035], [3.082, 1.802, 21.879], [8.334, 8.8, 21.879], [8.331, 5.302, 21.878], [0.373, 5.163, 19.505], [4.35, 2.14, 17.788], [4.599, 3.507, 20.039], [2.031, 9.124, 18.266], [8.01, 3.553, 23.695], [5.61, 1.793, 21.686], [7.121, 9.995, 13.986], [0.359, 1.792, 21.684], [5.534, 1.733, 19.448], [9.951, 0.01, 19.923], [6.862, 1.799, 23.27], [8.19, 7.307, 18.506], [8.21, 0.376, 18.207], [2.918, 7.182, 17.605], [2.714, 3.305, 17.882], [3.257, 2.48, 14.449], [4.196, 3.552, 22.172], [0.163, 2.017, 19.472], [2.759, 7.051, 23.693], [5.61, 8.799, 21.685], [4.921, 7.984, 17.7], [9.448, 0.052, 22.166], [6.862, 5.301, 23.27], [3.082, 8.801, 21.878], [0.319, 3.553, 23.637], [4.197, 7.053, 22.169], [5.569, 0.052, 23.641], [0.318, 0.052, 23.64], [2.238, 2.58, 16.083], [0.463, 8.66, 19.551], [3.529, 5.255, 18.048], [9.448, 7.052, 22.166], [3.656, 7.648, 15.647], [5.706, 7.154, 12.342], [9.949, 9.268, 16.006], [2.511, 8.401, 11.363], [7.38, 9.137, 18.987], [1.499, 6.879, 19.198], [9.657, 1.609, 17.828], [2.822, 5.41, 12.868], [10.207, 5.29, 15.138], [8.114, 4.08, 16.18], [6.211, 8.128, 13.747], [9.727, 4.618, 16.654], [5.598, 5.848, 15.421], [1.865, 1.345, 18.486], [5.757, 9.762, 15.549], [1.419, 6.387, 13.582], [7.428, 6.992, 16.7], [6.835, 5.28, 16.477], [5.029, 0.771, 16.402], [2.471, 1.882, 12.729], [5.346, 7.776, 15.732], [4.17, 6.522, 12.777], [4.654, 10.48, 19.953], [2.011, 0.11, 17.254]]}, "structure_after_r2SCAN": {"cell_angstrom": [10.5, 10.5, 29.0], "elements": "O O O O Si O O Si O O O Si O O Si O O Si O O O O O O O O O O Si O Si O Si O O Si O Si O O O O Si O Si O O Si O O Si Si Si O O Si O O O O O Si Si O Si Si O Si Si Si O O O O O O O O O O O Hf Hf O Hf Hf O O O O O O O O O O O O O Hf O Hf O Hf O O O Hf O O O O Hf O O O O O Hf O Hf O Hf Hf Hf Hf Hf Hf Hf Hf O O O Hf Hf O O Hf O O O Hf O Hf O Ge Ge O O O O Ti O O O Ge O O O O O Ge Ge O Ti O O Ge", "tags": "101111010100111100110011010010011000100010010101010101110000000101001001112111112221212111222121222222121211122211112212112111112122122222221112111111111111111111111111", "positions_angstrom": [[1.269, 1.804, 10.081], [8.316, 8.392, 5.483], [5.231, 3.169, 11.547], [4.836, 1.925, 15.01], [1.135, 1.601, 11.706], [8.85, 4.677, 12.243], [6.318, 6.711, 5.304], [6.289, 1.899, 11.6], [1.421, 1.264, 5.558], [6.059, 0.991, 10.281], [6.534, 1.057, 5.983], [5.37, 5.598, 5.996], [3.758, 10.176, 10.079], [4.386, 4.963, 9.496], [0.342, 6.585, 14.712], [10.392, 2.535, 12.166], [9.181, 1.003, 5.624], [1.27, 0.757, 8.855], [8.356, 9.823, 12.518], [7.814, 2.396, 11.569], [0.269, 9.429, 5.759], [5.67, 9.144, 5.791], [8.274, 7.359, 12.232], [3.446, 7.505, 9.133], [2.613, 5.385, 7.599], [6.548, 5.765, 11.495], [7.86, 4.992, 8.161], [8.038, 2.604, 7.341], [4.088, 3.663, 10.443], [3.978, 0.631, 5.759], [2.709, 4.539, 6.215], [8.956, 6.14, 10.1], [3.753, 8.572, 10.338], [3.137, 3.019, 6.512], [5.168, 0.045, 8.057], [8.206, 8.943, 8.383], [10.352, 8.326, 11.273], [0.126, 0.5, 6.142], [1.202, 4.577, 5.623], [2.591, 0.856, 7.928], [2.776, 4.209, 11.272], [9.595, 8.329, 7.805], [6.825, 8.054, 6.066], [5.226, 8.27, 10.947], [2.78, 1.459, 6.427], [4.018, 2.315, 9.485], [8.992, 4.563, 5.821], [8.171, 5.938, 11.512], [10.44, 6.802, 5.831], [6.104, 0.955, 12.898], [10.389, 5.257, 6.304], [1.113, 9.261, 11.034], [3.793, 6.082, 8.44], [9.824, 7.894, 14.654], [9.469, 3.625, 9.914], [8.802, 8.697, 11.47], [3.939, 5.173, 5.327], [8.042, 10.459, 7.818], [7.034, 8.044, 7.695], [0.086, 0.824, 7.754], [4.993, 6.322, 7.397], [9.786, 8.22, 6.189], [7.77, 4.099, 6.811], [8.158, 8.953, 9.994], [9.235, 4.966, 9.03], [4.706, 0.812, 9.414], [6.305, 4.276, 6.153], [5.329, 0.082, 6.434], [9.141, 3.275, 11.472], [7.97, 1.132, 6.706], [10.423, 5.112, 7.938], [1.143, 9.774, 9.496], [0.203, 3.871, 17.361], [5.939, 4.635, 17.714], [5.164, 6.973, 23.341], [9.259, 7.067, 19.764], [6.297, 6.734, 19.389], [7.09, 1.547, 19.218], [9.374, 8.674, 17.531], [3.057, 4.495, 14.061], [7.926, 1.721, 21.578], [1.206, 8.718, 22.967], [3.793, -0.031, 21.868], [1.08, 6.731, 16.145], [9.04, 3.471, 21.868], [4.799, 5.298, 19.173], [5.205, 5.216, 21.385], [0.834, 0.038, 11.978], [9.077, 5.642, 17.718], [8.089, 10.034, 15.581], [7.606, 6.967, 23.393], [2.354, -0.031, 23.392], [2.678, 5.22, 21.58], [0.418, 10.301, 15.77], [-0.087, 6.971, 23.339], [1.315, 3.53, 19.426], [5.164, 3.469, 23.343], [-0.044, 8.717, 21.382], [2.354, 3.469, 23.395], [1.206, 5.219, 22.967], [7.605, -0.032, 23.391], [6.458, 8.718, 22.968], [5.809, 0.388, 17.481], [1.207, 1.717, 22.967], [9.203, 3.56, 19.77], [-0.045, 5.22, 21.381], [3.074, 10.423, 16.037], [5.155, 8.594, 19.246], [3.805, 7.059, 19.724], [2.677, 1.72, 21.579], [7.928, 8.718, 21.578], [7.926, 5.22, 21.577], [-0.004, 5.084, 19.213], [4.003, 2.033, 17.54], [4.187, 3.436, 19.727], [1.682, 9.071, 18.009], [7.605, 3.47, 23.395], [5.204, 1.711, 21.385], [6.874, 9.932, 13.844], [-0.046, 1.71, 21.383], [5.143, 1.635, 19.194], [9.538, -0.067, 19.622], [6.457, 1.717, 22.969], [7.823, 7.205, 18.248], [7.833, 0.277, 17.95], [2.583, 7.129, 17.342], [2.386, 3.241, 17.66], [3.136, 2.589, 14.28], [3.792, 3.47, 21.871], [-0.232, 1.946, 19.165], [2.354, 6.968, 23.393], [5.205, 8.717, 21.385], [4.576, 7.921, 17.415], [9.043, -0.03, 21.866], [6.457, 5.219, 22.969], [2.677, 8.719, 21.578], [-0.086, 3.471, 23.337], [3.792, 6.971, 21.868], [5.164, -0.03, 23.341], [-0.087, -0.031, 23.339], [1.995, 2.602, 15.819], [0.107, 8.559, 19.268], [3.176, 5.2, 17.769], [9.043, 6.97, 21.866], [3.338, 7.539, 15.365], [5.606, 7.077, 12.164], [9.606, 9.17, 15.793], [2.469, 8.43, 11.338], [7.084, 9.032, 18.795], [1.135, 6.8, 18.921], [9.269, 1.517, 17.532], [2.606, 5.456, 12.668], [9.97, 5.215, 14.859], [7.804, 4.03, 15.839], [6.046, 8.037, 13.584], [9.414, 4.542, 16.347], [5.304, 5.765, 15.085], [1.481, 1.289, 18.186], [5.376, 9.687, 15.257], [1.162, 6.426, 13.337], [7.071, 6.93, 16.429], [6.52, 5.208, 16.166], [4.667, 0.648, 16.176], [2.426, 1.874, 12.607], [5.028, 7.687, 15.456], [4.044, 6.454, 12.504], [4.232, 10.39, 19.71], [1.651, 0.041, 16.974]]}, "run_times": ["melt and quench of 2 cells with the learned potential PET-MAD, 64 runs (168 atoms): 2,478 to 6,967 s each on 4 vCPUs (AMD EPYC, Intel Xeon).", "r²SCAN relaxation, 127 runs (168 atoms): 91 to 1,007 s each on 16 vCPUs (AMD EPYC, Intel Xeon).", "HSE06 single point, 4 runs (168 atoms): 656 to 1,028 s each on 16 vCPUs (AMD EPYC, Intel Xeon)."]}